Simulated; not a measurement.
{"material": "amorphous SiO₂/largely crystalline HfO₂ with an oxide layer of 75% Zr and 25% B", "family": "dipole layers between amorphous silica and largely crystalline hafnia", "design": {"dopant": "B", "codopant": "Zr", "share": 75}, "added_cations_1e14_per_cm2": {"B": 1.81, "Zr": 5.44}, "method": "Learned potentials made this structure. NEP89 quenched the two films, and PET-MAD relaxed them, and then, with every mass set to 25 u, melted the middle of the stack at 5000 K, held it at 3200 K for 4.5 ps, cooled it to 1400 K in 9 ps and then to 100 K, and relaxed it. r²SCAN at 500 eV (PAW, Γ point, dipole correction) then relaxed it for up to 12 steps, towards 0.12 eV/Å. Atoms tagged 0 stayed where the potentials put them, and those tagged 2 moved as one body. The undoped stacks' and crystalline oxides' values were calculated beforehand in the DFT code, with the same PAW files. A threshold shift is the vacuum step of a blank, which is the same stack with a layer of HfO₂, less this stack's.", "check_against_measurements": "This method missed its check: for six elements, differences between mean shifts were 0.32 V off, where 0.25 was allowed and predicting no change gives 0.44. That supports a large change's direction, and not its size. The other quantities are unchecked. No measured shift was compared for B. No measured shift was compared for Zr.", "limits": "There is no silicon channel, gate metal or fixed charge, and the layer was put at the interface by hand. The potentials have no explicit long-range electrostatics. PET-MAD's energies favour large dipoles more than r²SCAN's do, so it probably exaggerates differences between layers. The slab's free faces can set its gap. The melt's height is fixed by an assumed volume for each oxide, which the added thickness mostly repeats.", "note": "This is one small glass. Its step scatters from glass to glass by 0.6 to 1.2 V, depending on the layer, so only the mean of many is a prediction. A state's shares are as the DFT code divides it among the atoms, and another division would give other shares.", "zero_of_the_shifts": "The blank only adds HfO₂ to HfO₂, which should shift nothing, yet its vacuum step lies 0.26 ± 0.05 V from that of the stack with no layer, for an unknown cause. So the zero of these shifts is unsure by about that much, and those from the blank were mostly more negative than the measured ones. This layer's mean shift is negative from the blank and positive from the stack with no layer, so the calculation doesn't show which way it moves a threshold.", "threshold_shift_of_all_cells_V": {"mean": -0.106, "standard_error": 0.074, "cells": 128, "mean_from_the_stack_with_no_layer": 0.158}, "r2SCAN": {"vacuum_step_hafnia_less_silica_eV": -1.59, "slab_gap_eV": 4.3, "highest_filled_state_shares": {"Si": 0.02, "O": 0.95, "Hf": 0.02, "Zr": 0.01, "B": 0.0}, "lowest_empty_state_shares": {"Si": 0.0, "O": 0.34, "Hf": 0.22, "Zr": 0.44, "B": 0.0}, "threshold_shift_V": -0.188, "largest_force_left_eV_per_angstrom": 0.307, "dopants": {"B": {"effective_coordination_number": 2.89, "oxygen_bond_angstrom": 1.385, "share_of_its_oxygens_on_Si": 0.4, "share_of_its_oxygens_on_Hf": 0.0}, "Zr": {"effective_coordination_number": 5.05, "oxygen_bond_angstrom": 2.065, "share_of_its_oxygens_on_Si": 0.15, "share_of_its_oxygens_on_Hf": 0.81}}, "Si_O_Si_bridges": 44, "oxygens_on_one_Si": 8, "O_O_bonds": 0}, "structure_from_the_learned_potentials": {"cell_angstrom": [10.5, 10.5, 29.0], "elements": "Si O O Si O O O O O O O O O O Si O O O O Si O Si O Si O O O Si O O Si O Si Si O O O O O Si O O Si Si Si Si Si O O O O O O Si Si O O O Si Si Si Si O O O O O O Si Si O O O O O Hf O O Hf Hf O O O Hf Hf O Hf O Hf O O Hf O O O O O O O O O O Hf Hf O Hf O Hf Hf Hf O O Hf O O O O O O O O Hf O O O O O O Hf O O Hf O Hf Hf O Hf O Hf Hf Hf O O O O O Zr O Zr O O O O O O Zr O O O Zr O O B Zr Zr O B", "tags": "01100000110010110111111101010010011001101110101111100110110000110000011012222112121222122211122222122121112111112111221112112121122211112221212211111111111111111111111", "positions_angstrom": [[5.218, 5.362, 7.96], [1.666, 3.219, 15.504], [10.14, 1.998, 9.02], [4.324, 3.213, 6.071], [1.137, 1.319, 5.887], [6.629, 0.207, 6.089], [0.399, 10.289, 8.041], [4.559, 6.758, 7.401], [3.97, 5.995, 11.911], [2.934, 1.596, 12.618], [2.836, 3.386, 5.429], [2.194, 7.564, 6.617], [0.81, 8.265, 9.962], [7.838, 1.337, 8.206], [0.984, 2.866, 9.144], [9.553, 6.296, 10.128], [4.456, 1.588, 6.2], [9.134, 9.552, 9.69], [6.473, 6.584, 11.402], [9.891, 1.041, 13.502], [5.197, 5.415, 9.538], [4.486, 9.739, 9.431], [3.93, 0.287, 10.545], [5.644, 3.046, 12.971], [0.028, 6.51, 5.468], [9.589, 0.03, 12.265], [10.154, 7.907, 7.622], [0.254, 7.104, 10.962], [5.563, 3.87, 5.195], [4.366, 4.037, 7.494], [1.766, 2.522, 12.002], [4.326, 9.26, 6.248], [7.028, 4.199, 5.897], [9.559, 4.986, 9.134], [10.295, 7.715, 12.389], [3.38, 8.829, 8.613], [7.637, 2.713, 6.105], [5.334, 8.691, 10.354], [2.096, 6.068, 13.861], [1.472, 2.885, 6.165], [1.516, 6.178, 11.235], [7.492, 9.258, 11.525], [6.286, 8.195, 11.608], [0.607, 7.782, 6.299], [2.473, 5.594, 12.378], [0.201, 0.11, 6.42], [8.586, 10.3, 11.021], [5.463, 3.935, 11.61], [0.482, 2.071, 12.865], [5.502, 1.449, 12.445], [5.928, 8.314, 13.178], [1.792, 2.91, 7.757], [9.182, 0.542, 6.108], [5.303, 5.471, 11.144], [8.575, 2.183, 9.362], [9.522, 5.233, 7.518], [8.412, 3.826, 9.477], [1.776, 2.276, 10.413], [10.381, 8.952, 8.854], [7.81, 1.194, 6.605], [5.103, 0.162, 6.641], [3.623, 8.076, 7.187], [0.518, 4.368, 9.475], [8.13, 1.341, 10.675], [5.194, 0.178, 8.249], [0.514, 9.245, 5.584], [6.644, 5.122, 7.192], [0.252, 3.848, 5.692], [9.777, 5.136, 5.931], [4.137, 0.623, 12.11], [2.196, 4.003, 12.35], [8.309, 4.967, 5.209], [8.6, 10.355, 17.864], [5.467, 8.428, 21.98], [5.468, 5.709, 21.796], [1.971, 6.963, 23.378], [1.97, 5.71, 21.796], [0.202, 9.801, 20.176], [9.041, 6.139, 19.667], [5.465, 1.708, 23.369], [7.258, 10.032, 20.043], [3.716, 0.415, 23.734], [3.756, 9.612, 20.155], [7.216, 9.546, 22.266], [0.218, 4.3, 22.284], [1.965, 3.183, 21.987], [7.316, 3.436, 18.328], [7.214, 2.855, 23.804], [8.964, 1.708, 23.372], [8.967, 3.186, 21.991], [0.869, 6.222, 17.027], [8.418, 0.552, 15.904], [3.77, 5.342, 16.108], [7.216, 8.11, 23.8], [1.961, 0.459, 21.783], [8.971, 5.714, 21.802], [8.964, 0.461, 21.783], [1.969, 8.43, 21.98], [0.352, 6.931, 19.856], [0.215, 2.854, 23.805], [5.466, 0.457, 21.782], [3.882, 2.124, 16.902], [3.717, 4.298, 22.276], [3.896, 8.465, 17.789], [3.468, 1.592, 19.647], [5.306, 0.433, 19.71], [3.719, 8.111, 23.799], [1.887, 5.762, 19.607], [9.185, 0.54, 19.65], [5.7, 5.574, 16.368], [7.23, 7.247, 19.9], [3.764, 4.592, 20.189], [5.468, 6.962, 23.379], [3.555, 6.922, 19.114], [5.464, 9.705, 18.101], [1.981, 4.061, 18.28], [7.214, 0.413, 23.739], [3.72, 5.666, 23.751], [10.04, 0.092, 14.824], [2.56, 0.117, 14.886], [8.944, 7.428, 17.985], [3.718, 9.546, 22.262], [7.167, 4.65, 20.076], [8.804, 2.464, 16.792], [7.218, 5.666, 23.756], [5.416, 4.627, 18.226], [8.968, 8.432, 21.988], [0.548, 1.471, 18.84], [1.971, 0.132, 19.547], [5.468, 3.182, 21.984], [0.225, 5.667, 23.759], [1.964, 1.708, 23.371], [4.499, 3.178, 14.111], [5.516, 6.019, 19.706], [3.868, 3.188, 18.529], [7.557, 5.977, 15.513], [0.219, 9.548, 22.264], [0.212, 0.413, 23.739], [8.97, 6.965, 23.384], [1.823, 5.196, 15.617], [7.217, 4.3, 22.281], [8.763, 2.45, 19.389], [3.715, 2.856, 23.8], [0.222, 8.111, 23.798], [8.944, 4.808, 18.072], [4.431, 8.286, 15.893], [10.477, 3.331, 18.316], [2.331, 9.605, 17.92], [7.352, 8.62, 18.234], [5.852, 7.06, 17.799], [3.825, 9.83, 13.079], [1.612, 8.921, 13.405], [8.748, 1.986, 14.172], [0.15, 4.403, 20.07], [6.558, 0.552, 15.172], [5.91, 9.198, 14.921], [7.554, 8.831, 16.071], [5.883, 2.156, 18.924], [6.662, 3.768, 16.39], [9.486, 6.712, 16.087], [6.98, 3.695, 13.58], [10.378, 7.835, 14.738], [2.599, 9.761, 13.846], [8.265, 3.824, 15.081], [3.17, 2.047, 15.105], [9.991, 4.914, 15.218], [0.441, 8.174, 13.548]]}, "structure_after_r2SCAN": {"cell_angstrom": [10.5, 10.5, 29.0], "elements": "Si O O Si O O O O O O O O O O Si O O O O Si O Si O Si O O O Si O O Si O Si Si O O O O O Si O O Si Si Si Si Si O O O O O O Si Si O O O Si Si Si Si O O O O O O Si Si O O O O O Hf O O Hf Hf O O O Hf Hf O Hf O Hf O O Hf O O O O O O O O O O Hf Hf O Hf O Hf Hf Hf O O Hf O O O O O O O O Hf O O O O O O Hf O O Hf O Hf Hf O Hf O Hf Hf Hf O O O O O Zr O Zr O O O O O O Zr O O O Zr O O B Zr Zr O B", "tags": "01100000110010110111111101010010011001101110101111100110110000110000011012222112121222122211122222122121112111112111221112112121122211112221212211111111111111111111111", "positions_angstrom": [[5.218, 5.362, 7.96], [1.854, 3.197, 15.282], [10.14, 1.967, 9.053], [4.324, 3.213, 6.071], [1.137, 1.319, 5.887], [6.629, 0.207, 6.089], [0.399, 10.289, 8.041], [4.559, 6.758, 7.401], [4.148, 5.911, 11.931], [3.12, 1.595, 12.532], [2.836, 3.386, 5.429], [2.194, 7.564, 6.617], [0.815, 8.33, 9.989], [7.838, 1.337, 8.206], [0.996, 2.818, 9.138], [9.663, 6.282, 10.136], [4.456, 1.588, 6.2], [9.048, 9.489, 9.589], [6.652, 6.51, 11.278], [10.046, 0.902, 13.32], [5.186, 5.428, 9.522], [4.551, 9.675, 9.398], [4.011, 0.126, 10.595], [5.853, 2.997, 12.828], [0.028, 6.51, 5.468], [9.782, -0.026, 12.019], [10.154, 7.907, 7.622], [0.389, 7.082, 10.943], [5.563, 3.87, 5.195], [4.366, 4.037, 7.494], [1.906, 2.458, 11.902], [4.326, 9.26, 6.248], [7.028, 4.199, 5.897], [9.601, 4.971, 9.135], [10.498, 7.6, 12.432], [3.38, 8.829, 8.613], [7.637, 2.713, 6.105], [5.496, 8.611, 10.207], [2.162, 5.998, 13.724], [1.472, 2.885, 6.165], [1.72, 6.209, 11.09], [7.554, 9.24, 11.568], [6.396, 8.112, 11.498], [0.607, 7.782, 6.299], [2.606, 5.549, 12.256], [0.201, 0.11, 6.42], [8.61, 10.266, 10.939], [5.644, 3.865, 11.462], [0.66, 1.966, 12.791], [5.683, 1.4, 12.336], [5.917, 8.14, 13.033], [1.792, 2.91, 7.757], [9.182, 0.542, 6.108], [5.447, 5.418, 11.096], [8.572, 2.18, 9.364], [9.522, 5.233, 7.518], [8.436, 3.825, 9.482], [1.868, 2.171, 10.326], [10.381, 8.952, 8.854], [7.81, 1.194, 6.605], [5.103, 0.162, 6.641], [3.623, 8.076, 7.187], [0.539, 4.316, 9.499], [8.121, 1.309, 10.662], [5.194, 0.178, 8.249], [0.514, 9.245, 5.584], [6.644, 5.122, 7.192], [0.252, 3.848, 5.692], [9.777, 5.136, 5.931], [4.309, 0.579, 12.099], [2.295, 3.965, 12.176], [8.309, 4.967, 5.209], [8.654, 10.206, 17.625], [5.542, 8.267, 21.704], [5.544, 5.548, 21.52], [2.046, 6.802, 23.102], [2.045, 5.549, 21.52], [0.273, 9.649, 19.907], [9.1, 5.983, 19.438], [5.54, 1.547, 23.093], [7.336, 9.865, 19.782], [3.791, 0.254, 23.458], [3.838, 9.437, 19.86], [7.292, 9.385, 21.99], [0.293, 4.14, 22.007], [2.04, 3.022, 21.711], [7.406, 3.284, 18.107], [7.289, 2.694, 23.527], [9.039, 1.547, 23.096], [9.042, 3.025, 21.715], [1.113, 6.031, 17.148], [8.513, 0.355, 15.674], [3.885, 5.303, 15.889], [7.292, 7.949, 23.524], [2.036, 0.298, 21.506], [9.046, 5.553, 21.526], [9.039, 0.3, 21.507], [2.044, 8.269, 21.703], [0.38, 6.796, 19.691], [0.29, 2.694, 23.529], [5.541, 0.296, 21.506], [4.099, 2.026, 16.666], [3.792, 4.137, 22.0], [3.951, 8.345, 17.586], [3.553, 1.407, 19.381], [5.388, 0.28, 19.448], [3.794, 7.95, 23.522], [1.873, 5.659, 19.179], [9.267, 0.395, 19.39], [5.822, 5.392, 16.106], [7.264, 7.09, 19.628], [3.867, 4.443, 19.907], [5.543, 6.801, 23.102], [3.65, 6.769, 18.873], [5.549, 9.576, 17.832], [2.08, 3.787, 18.02], [7.289, 0.252, 23.463], [3.796, 5.506, 23.475], [10.125, -0.128, 14.579], [2.483, 0.173, 14.808], [9.051, 7.332, 17.797], [3.793, 9.385, 21.986], [7.249, 4.489, 19.82], [8.974, 2.298, 16.554], [7.293, 5.506, 23.48], [5.524, 4.474, 17.945], [9.043, 8.272, 21.712], [0.62, 1.31, 18.573], [2.03, -0.024, 19.28], [5.543, 3.021, 21.708], [0.3, 5.506, 23.483], [2.039, 1.547, 23.094], [4.725, 3.202, 13.969], [5.552, 5.867, 19.432], [3.963, 3.035, 18.332], [7.727, 5.845, 15.301], [0.294, 9.387, 21.988], [0.288, 0.252, 23.463], [9.045, 6.804, 23.108], [1.93, 5.148, 15.502], [7.292, 4.139, 22.005], [8.861, 2.306, 19.134], [3.79, 2.695, 23.524], [0.297, 7.95, 23.522], [9.0, 4.699, 17.79], [4.386, 8.309, 15.665], [10.557, 3.162, 18.018], [2.358, 9.433, 17.669], [7.399, 8.478, 17.989], [5.919, 6.922, 17.488], [4.043, 9.903, 13.23], [1.861, 8.79, 13.389], [8.894, 1.838, 13.976], [0.221, 4.27, 19.761], [6.665, 0.461, 14.967], [5.905, 9.134, 14.718], [7.613, 8.701, 15.824], [5.985, 2.014, 18.73], [6.824, 3.604, 16.141], [9.529, 6.567, 15.976], [7.222, 3.628, 13.375], [10.699, 7.644, 14.786], [2.715, 9.736, 13.88], [8.465, 3.666, 14.913], [3.345, 2.03, 14.908], [10.194, 4.782, 15.215], [0.702, 8.023, 13.569]]}, "run_times": ["melt and quench of 2 cells with the learned potential PET-MAD, 64 runs (167 atoms): 2,121 to 6,222 s each on 4 vCPUs (AMD EPYC, Intel Xeon).", "r²SCAN relaxation, 128 runs (167 atoms): 126 to 1,137 s each on 16 vCPUs (AMD EPYC, Intel Xeon).", "HSE06 single point, 4 runs (167 atoms): 639 to 1,405 s each on 16 vCPUs (AMD EPYC, Intel Xeon)."]}